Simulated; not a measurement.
{"formula": "SbI3", "space_group": "R-3", "property": "relaxed structure and formation energy", "method": {"name": "r²SCAN+rVV10", "program": "our DFT code", "known_error": "On layered crystals in our tests, it missed measured formation enthalpies by 0.08 eV per atom and volumes by 1.9% on average. Its competing phases and elements may have used any of our builds. Put on one zero, their energies agreed within 0.13 meV per atom in nine of ten, but about one magnetic run in fifty ended in another state."}, "notes": ["The values with spin–orbit coupling rest on a further run, with no atom moved. All the others leave it out. In our tests on six compounds, our DFT code and VASP differed by 0.01 eV per atom on average in the coupling's effect on the formation energy.", "The hull is built from a list of measured and predicted phases of these elements, in the same method. Most of those were relaxed by a learned potential and then loosely by DFT, which in a few left the potential's cell as it was.", "The gap of a halide in r²SCAN+rVV10 is typically 25 to 35% too narrow, by our tests.", "With spin–orbit coupling a gap in r²SCAN+rVV10 is usually too narrow, so it needn't be nearer the real one than the gap without."], "caution": "Some of these results are doubtful; see the notes after them.", "values": {"formation_energy_eV_per_atom": -0.367, "energy_above_hull_meV_per_atom": 0, "cohesive_energy_eV_per_atom": 2.16, "band_gap_eV": 2.25, "gap_is_direct": false, "least_direct_gap_eV": 2.27, "density_g_per_cm3": 5.07, "volume_Å3_per_atom": 41.17, "magnetic_order": "none", "formation_energy_with_spin_orbit_eV_per_atom": -0.352, "band_gap_with_spin_orbit_eV": 1.84, "least_direct_gap_with_spin_orbit_eV": 1.92, "dimensions_of_bonding": 2, "is_polar": false, "nearest_neighbours_Å": {"Sb–I": 3.0}, "neighbours": {"Sb": "6 I (3 at 3.00 and 3 at 3.07 Å) [SbI₆ octahedron]", "I": "2 Sb at 3.00 and 3.07 Å (90° apart)"}, "lowest_mixture_of_other_formulas": [{"formula": "SbI4", "space_group": "C2/m", "share_of_atoms": 0.625, "formation_energy_eV_per_atom": -0.225, "structure_is_from": "Alexandria"}, {"formula": "SbI2", "space_group": "P-1", "share_of_atoms": 0.375, "formation_energy_eV_per_atom": -0.264, "structure_is_by_analogy": true}], "energy_above_that_mixture_meV_per_atom": -127}, "measured": ["Measured at an unlisted temperature: a = 7.480 Å and c = 20.900 Å (Zeitschrift für Kristallographie 123, 67, 1966; COD 8104286). The relaxed volume is 2.4% smaller. In the measured cell, the relaxed fractional coordinates put every atom within 0.29 Å of its measured place.", "The measured enthalpy of formation is −0.26 eV per atom, at 298 K, taken here to be of the form with space group R-3 (quoted by Wikipedia).", "The measured band gap is about 2.1 eV, an indirect gap, at room temperature, on a single crystal, taken here to be of the form with space group R-3 (quoted by Huang et al., arXiv:2008.08959, 2020).", "The measured isomer shift of its Sb atoms is −7.67 mm/s, against InSb, by Mössbauer spectroscopy (quoted by Ravenek et al., Chemical Physics, 1983).", "A measured enthalpy of formation is usually for about 298 K, and from the elements in their standard states. It includes zero-point motion and the heat that the compound and its elements take up from 0 K, which a calculated formation energy leaves out.", "A measured gap includes the effects of vibrations and of spin–orbit coupling, which usually narrow it, and an optical one is lower again by the exciton's binding. Where the gap is indirect, a value that isn't said to be direct or indirect may be the lowest direct gap.", "Measured: band gap 2.3 eV.", "Measured: band gap 2.2 eV.", "Measured: cohesive energy 1.73 eV per atom (heats of formation).", "Measured: density 4.921 g/cm³ (trigonal).", "Measured: density 4.92 g/cm³ (rhombohedral, 298 K).", "Measured: density 4.9 g/cm³ (298 K).", "Measured: formation enthalpy -23 kcal/mol (BiI3 type, 298 K).", "Measured: formation enthalpy -100.4 kJ/mol (298 K).", "Measured: formation enthalpy -100 kJ/mol (BiI3 type).", "Measured: volume 42.20 Å³/atom (diffraction)."], "structure": {"cell": {"a": 7.424, "c": 20.703}, "sites": [["Sb", "6c", 0, 0, 0.1683], ["I", "18f", 0.0058, 0.3366, 0.919]], "relaxed_in": "r²SCAN+rVV10", "before_relaxation": {"source": "a measured one from the Crystallography Open Database", "space_group": "R-3", "cell": {"a": 7.48, "c": 20.9}, "sites": [["Sb", "6c", 0, 0, 0.182], ["I", "18f", 0.002, 0.3415, 0.9195]]}}, "notes_on_the_results": {"notes": ["DFT reaches this structure both by itself and after a learned potential has taken the relaxation's first steps. No distortion of lower symmetry was looked for, except any that an order of spins or orbitals brings, so the crystal may be unstable against one.", "Through its 6 I, Sb shares edges with 3 Sb.", "The strongest bonds, judged by their lengths, form layers, and the shortest contact between those is I–I at 4.16 Å.", "The formation energy is relative to rhombohedral Sb and solid I₂.", "Another structure of this formula, one built by analogy with a form of BiI₃, in space group P-31m, lies 4 meV per atom above the crystal, which counts as a tie, and has nearly the same volume.", "The relaxed crystal is itself among the listed phases, one from the Materials Project, and the Materials Project or the COD lists a sample in its space group.", "No moments survive from a start with parallel spins.", "The band gap is indirect, from a point near k = (0, 0.05, 1.12) to a point near k = (0.16, 0.15, 0.24). The least direct gap lies at a point near k = (0, 0, 1.2). Here k is in the reciprocal axes of the conventional cell."]}, "run_times": {"relaxation_and_ground_state": ["Our DFT code, r²SCAN+rVV10 single point, 3 runs (8 atoms): from 6 s (25 k-points) to 7 s (3×3×3 k-mesh, spin-polarised) on 4 vCPUs (AMD EPYC), summing to 20 s.", "Our DFT code, r²SCAN+rVV10 relaxation, 3 runs (8 atoms): from 9 s (25 k-points, 5 steps) to 13 s (3×3×3 k-mesh, 7 steps) on 4 vCPUs (AMD EPYC), summing to 32 s.", "Our DFT code, r²SCAN+rVV10 relaxation (8 atoms, 5×5×5 k-mesh, 5 steps): 14 s on 16 vCPUs (AMD EPYC).", "Our DFT code, r²SCAN+rVV10 single point with band energies, 3 runs (8 atoms, 3×3×3 k-mesh): from 10 s (bands at 15 k-points) to 14 s (bands at 40 k-points) on 4 vCPUs (AMD EPYC), summing to 38 s.", "Our DFT code, r²SCAN+rVV10+SOC single point with band energies, 2 runs (8 atoms, 25 k-points): 9 s (bands at 12 k-points) and 10 s (with a search for the band edges over many further k-points) on 16 vCPUs (AMD EPYC).", "Together these used 15 vCPU-minutes."]}}